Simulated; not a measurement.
{"formula": "Mo4Cr2Ge3C3", "space_group": "C2/c", "property": "altermagnetism and spin splitting", "method": {"name": "r²SCAN", "program": "dft", "known_error": "Its classing of a given order agreed with a second analysis for all 137 antiferromagnets in our tests, so it is as sure as the calculated order and structure."}, "notes": ["The remaining notes are on the crystal's structure and ground state.", "r²SCAN puts the magnetic metals Cr, Fe and Co too low in energy beside many of their compounds, so one that has been made can seem unstable, most of all where that element is among its competing phases.", "A non-collinear magnetic order, of which none was calculated, may be lower.", "r²SCAN can give a metal moments that are too large, or that the real one lacks, and can choose the wrong order."], "caution": "The crystal's structure or ground state is in some doubt; see the notes after the results.", "structure": {"cell": {"a": 9.309, "b": 5.414, "c": 12.559, "beta": 104.34}, "sites": [["Mo", "8f", 0.113, 0.0826, 0.09], ["Mo", "8f", 0.2205, 0.0846, 0.4102], ["Cr", "8f", 0.0553, 0.4156, 0.9102], ["Ge", "4e", 0, 0.9016, 0.25], ["Ge", "8f", 0.1592, 0.4232, 0.2491], ["C", "4c", 0.25, 0.25, 0], ["C", "8f", 0.0794, 0.2609, 0.5001]], "relaxed_in": "r²SCAN", "starting_structure": "a calculated one from the Open Quantum Materials Database"}, "values": {"is_altermagnet": false, "largest_spin_moment_within_a_sphere_μB": 1.99, "best_other_order_less_best_altermagnet_meV_per_magnetic_atom": -112}, "ground_state": {"method": "r²SCAN", "program": "dft", "energy_above_hull_meV_per_atom": 75, "magnetic_order": "antiferromagnetic"}, "notes_on_the_results": {"notes": ["In the calculated order, spins are opposed in half of the Cr–Cr pairs at 2.85 Å and in none at 3.90 Å. The real crystal's pattern can be another.", "It isn't an altermagnet, since a translation takes one spin's atoms to the other's, which makes the two spins' bands the same at every k-point. Of the orders that were searched, the best altermagnet lies 112 meV per Cr higher. That compares the best order of each sort on the structure and k-points of the search's rougher runs, and so leaves out what each gains by relaxing.", "The remaining notes are on the crystal's structure and ground state.", "In its magnetic order, a distortion strains the crystal by up to 0.4% and shifts atoms by up to 0.01 Å, which is averaged out in the structure that is given."]}}